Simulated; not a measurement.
{"formula": "KNaZrSe3", "space_group": "C2/c", "property": "electric field gradients and quadrupole couplings", "method": {"name": "r²SCAN+rVV10", "program": "dft", "known_error": "In our tests on 74 crystals, 83 quadrupole couplings of various elements lay typically 10% from the measured ones, and within 25% four times in five, though small ones can be far off."}, "notes": ["The gradients are for atoms at rest. Vzz is the tensor's principal value of largest size. A coupling is the size of eQVzz/h, for the isotope's tabulated quadrupole moment Q (Stone, IAEA, INDC(NDS)-0833, 2021). A site's number counts its element's sites in the structure's order.", "The remaining notes are on the crystal's structure and ground state.", "The gap in r²SCAN+rVV10 is typically 20 to 30% too narrow, by our tests."], "caution": "Some of these results are doubtful; see the notes after them.", "values": {"sites": {"K": {"Vzz_1e21_V_per_m2": -0.8, "asymmetry": 0.9, "isotope": "39K", "quadrupole_coupling_size_MHz": 1.16, "highest_NQR_line_MHz": 0.657}, "Na": {"Vzz_1e21_V_per_m2": -0.45, "asymmetry": 0.39, "Vzz_axis": "along b (towards a neighbouring Se)", "isotope": "23Na", "quadrupole_coupling_size_MHz": 1.13, "highest_NQR_line_MHz": 0.577}, "Zr": {"Vzz_1e21_V_per_m2": -4.21, "asymmetry": 0.89, "isotope": "91Zr", "quadrupole_coupling_size_MHz": 17.9, "highest_NQR_line_MHz": 4.82}, "Se1": {"Vzz_1e21_V_per_m2": 3.87, "asymmetry": 0.24}, "Se2": {"Vzz_1e21_V_per_m2": -1.97, "asymmetry": 0.79}}}, "structure": {"cell": {"a": 7.192, "b": 14.311, "c": 7.015, "beta": 104}, "sites": [["K", "4e", 0, 0.2512, 0.25], ["Na", "4e", 0, 0.5772, 0.25], ["Zr", "4e", 0, 0.9459, 0.25], ["Se", "4e", 0, 0.7717, 0.25], ["Se", "8f", 0.2373, 0.0487, 0.5033]], "relaxed_in": "r²SCAN+rVV10", "starting_structure": "a calculated one from the Alexandria database"}, "ground_state": {"method": "r²SCAN+rVV10", "program": "dft", "energy_above_hull_meV_per_atom": 59, "magnetic_order": "none"}, "notes_on_the_results": {"notes": ["Where the asymmetry is near 1, Vzz's sign and axis say little."]}, "run_times": {"this_property": ["r²SCAN+rVV10 single point with electric field gradients (12 atoms, 135 k-points): 8 s on 16 vCPUs (AMD EPYC)."]}}